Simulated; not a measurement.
{"molecule": "Nb(O)H2", "what": "The cross section and rate for the ionisation of dihydridooxoniobium by electrons, with its polarisability, in the gas", "formula": "H2NbO", "about": "Each species is calculated as one molecule in vacuum, in its lowest form found. Molecules are chosen to fill series, and some have never been made.", "series": ["The ions of M(O)H2, in the gas", "The ions of Nb(O)X2, in the gas", "The ions of Nb(O)Hₙ, in the gas"], "method": {"structure": "The lowest form found of the neutral, a doublet, from starts that the learned potential OrbMol-v2 proposed. It was relaxed in ωB97X-D3(BJ), in PySCF.", "cross_section": "The binary-encounter-Bethe (BEB) model of Kim and Rudd (Phys. Rev. A 50, 3954), a formula with no fitted constant, on the binding and kinetic energies of Hartree–Fock orbitals from PySCF 2.15.1. Those are in def2-TZVP. The level with the largest share (94%) of the orbital that ωB97X-D3(BJ)'s ion lacks is moved to ωB97M-V's vertical ionisation energy, as is any that lies above that, and the others keep Hartree–Fock's energies, which are often too deep. The rates depend strongly on those levels, so they're rougher than the peak. It's the total over all the ions that a collision gives, but leaves out excitation followed by autoionisation. Orbitals of like energies are listed together. Atoms beyond Ne have that basis uncontracted, and SBKJC core potentials, after Huo and Kim (Chem. Phys. Lett. 319, 576). Ionisation from those cores is left out.", "on_G₀W₀'s_levels": "The same sum, on ωB97X-D3(BJ)'s orbitals in that basis, with their binding energies from PySCF's G₀W₀ (density-fitted, by analytic continuation), and with no level moved. Each estimates a band of the photoelectron spectrum, without spin–orbit coupling, though beyond about 20 eV a real band often breaks up into satellites. Levels that DFT puts deeper than 40 eV only keep DFT's energies, and are marked so. A level's make-up is Löwdin's, in the free atoms' orbitals. Each spin has levels of its own, which only roughly stand for the ion's multiplets.", "dipole_and_polarisability": "ωB97M-V without its VV10 term, in PySCF, with all electrons in x2c-TZVPPall and diffuse functions. The polarisability is the electronic part alone, from the dipole in small static fields."}, "checks_against_measurements": ["On 1 measured peak cross section of a transition metal's compound, BEB on Hartree–Fock's levels is off by 0.30 Å² (2.0%), but that is too few to judge. BEB on G₀W₀'s levels is off by 9.7%.", "The rates, and the cross sections away from the peak, aren't checked.", "On 23 measured first photoelectron bands of transition metals' compounds (mostly closed shells), G₀W₀ is off by a mean of 0.25 eV (2.6%) and at most 0.7 eV, which passes the limit of 5% that was set beforehand. Their deeper levels aren't checked.", "On 16 measured polarisabilities (of hydrides, halides, three metallocenes and OsO4), ωB97M-V is off by a mean of 0.31 Å³ (3.6%), which passes the limit of 6% that was set beforehand, as do its trends. It had no case like this one, so this counts as unchecked."], "vertical_ionisation_energy_eV": {"ωB97M-V": 8.41, "PBE0-D3(BJ)": 8.44, "r²SCAN-D4": 8.41, "B2GP-PLYP-D3(BJ)": 8.26, "CCSD(T)": 8.28}, "Hartree–Fock_orbitals_[binding_eV,kinetic_eV,electrons]": [[10.1, 36.2, 1, "moved to the ionisation energy"], [11.7, 23.6, 2], [12.1, 17.7, 1], [12.3, 26.7, 1], [13.7, 49.7, 2], [14.2, 55.2, 2], [14.4, 63.6, 2], [32.0, 82.0, 1], [32.7, 83.3, 1], [45.9, 46.0, 2], [48.2, 45.5, 3], [49.0, 45.2, 1], [76.7, 30.8, 2], [559.5, 794.6, 2]], "BEB_cross_section_Å²": {"10 eV": 0.148, "12 eV": 0.365, "15 eV": 1.31, "20 eV": 3.06, "30 eV": 5.14, "50 eV": 6.63, "70 eV": 6.97, "100 eV": 6.8, "200 eV": 5.48, "500 eV": 3.28, "1000 eV": 2.0}, "its_peak": {"eV": 74, "Å²": 6.97}, "BEB_rate_coefficient_for_Maxwellian_electrons_m³_per_s": {"kT = 2 eV": {"value": 2.5e-16, "with_the_methods'_highest_and_lowest_ionisation_energies": [2.5e-16, 2.7e-16]}, "kT = 3 eV": {"value": 1.8e-15, "with_the_methods'_highest_and_lowest_ionisation_energies": [1.8e-15, 1.9e-15]}, "kT = 5 eV": {"value": 1.1e-14, "with_the_methods'_highest_and_lowest_ionisation_energies": [1.1e-14, 1.1e-14]}, "kT = 10 eV": {"value": 5.3e-14, "with_the_methods'_highest_and_lowest_ionisation_energies": [5.3e-14, 5.4e-14]}}, "on_G₀W₀'s_levels": {"G₀W₀_levels_[binding_eV,kinetic_eV,electrons,make-up]": [[8.4, 38.1, 1, "76% Nb 4d"], [10.9, 25.3, 2, "60% H 1s, 28% Nb 4d"], [11.3, 19.6, 1, "61% H 1s"], [11.4, 22.4, 1, "57% H 1s"], [12.9, 58.5, 5, "69% O 2p, 24% Nb 4d"], [13.0, 53.4, 1, "67% O 2p, 29% Nb 4d"], [27.4, 84.8, 2, "80% O 2s"], [41.5, 45.6, 2, "98% Nb 4p", "DFT's"], [42.7, 45.3, 3, "96% Nb 4p", "DFT's"], [43.4, 45.1, 1, "90% Nb 4p", "DFT's"], [67.5, 31.0, 2, "97% Nb 4s", "DFT's"], [523.4, 793.8, 2, "100% O 1s", "DFT's"]], "BEB_cross_section_Å²": {"10 eV": 0.144, "12 eV": 0.529, "15 eV": 1.79, "20 eV": 3.7, "30 eV": 5.9, "50 eV": 7.48, "70 eV": 7.8, "100 eV": 7.58, "200 eV": 6.07, "500 eV": 3.61, "1000 eV": 2.2}, "its_peak": {"eV": 72, "Å²": 7.81}, "BEB_rate_coefficient_for_Maxwellian_electrons_m³_per_s": {"kT = 2 eV": 3.2e-16, "kT = 3 eV": 2.3e-15, "kT = 5 eV": 1.3e-14, "kT = 10 eV": 6.2e-14}, "agreement": "Its first level, at 8.41 eV, is within 1% of ωB97M-V's vertical ionisation energy. Its peak is 12% above that on Hartree–Fock's levels, and its rate at kT = 3 eV is 26% above theirs."}, "in_ωB97M-V": {"dipole_moment_D": 3.96, "mean_polarisability_Å³": 7.95}, "atoms_in_ωB97X-D3(BJ)_Å": "Nb 0.000 0.000 0.000; O 0.125 -0.557 -1.570; H 1.615 0.625 0.427; H -0.468 -1.411 0.986", "run_times": ["ωB97X-D3(BJ) relaxations of a neutral species, with its vibrations, and its single points in four functionals and with spin–orbit coupling, and its ions at that structure, its Hartree–Fock orbitals and its dipole in small fields, in PySCF (4 atoms): 225 s on 4 vCPUs (AMD EPYC).", "ωB97X-D3(BJ) single points of a neutral and its cation, with the neutral's Hartree–Fock orbitals and G0W0 levels, in PySCF (4 atoms): 12 s on 4 vCPUs (AMD EPYC)."]}